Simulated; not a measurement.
{"formula": "Gd3Mg3CuAl2", "space_group": "P-62m", "property": "electric field gradients and quadrupole couplings", "method": {"name": "r²SCAN", "program": "dft", "known_error": "In our tests on 74 crystals, none a known magnet or with a U, 83 quadrupole couplings lay typically 10% from the measured ones, but small ones can be far off, and in four salts with nearly degenerate d orbitals Fe's Mössbauer splittings were mostly 1.6 to 3 times too large."}, "notes": ["The gradients are for atoms at rest. Vzz is the tensor's principal value of largest size. A coupling is the size of eQVzz/h, for the isotope's tabulated quadrupole moment Q (Stone, IAEA, INDC(NDS)-0833, 2021).", "Spin–orbit coupling is left out, which can move the gradients at and beside Gd. In our tests it moved some heavy elements' by next to nothing, and Bi's in Bi₂Se₃ by over half.", "The gradient at Gd is less sure than the known error says: in our tests on three metals, Gd's was 0.4 to 1.6 times the measured one.", "The remaining notes are on the crystal's structure and ground state.", "r²SCAN can choose the wrong magnetic order in a metal."], "caution": "Some of these results are doubtful; see the notes after them.", "structure": {"cell": {"a": 7.4, "c": 4.431}, "sites": [["Gd", "3f", 0.4096, 0, 0], ["Mg", "3g", 0.7626, 0, 0.5], ["Cu", "1a", 0, 0, 0], ["Al", "2d", "1/3", "2/3", 0.5]], "relaxed_in": "r²SCAN", "starting_structure": "a calculated one from the Open Quantum Materials Database"}, "values": {"sites": {"Gd": {"Vzz_1e21_V_per_m2": -10.2, "asymmetry": 0.84, "isotope": "155Gd", "quadrupole_coupling_size_MHz": 312, "highest_NQR_line_MHz": 173}, "Mg": {"Vzz_1e21_V_per_m2": -0.11, "asymmetry": 0.88, "isotope": "25Mg", "quadrupole_coupling_size_MHz": 0.511, "highest_NQR_line_MHz": 0.138}, "Cu": {"Vzz_1e21_V_per_m2": -0.36, "asymmetry": 0.77, "Vzz_axis": "at right angles to c (towards a neighbouring Gd)", "isotope": "63Cu", "quadrupole_coupling_size_MHz": 1.92, "highest_NQR_line_MHz": 1.05}, "Al": {"Vzz_1e21_V_per_m2": -1.86, "asymmetry": 0.12, "isotope": "27Al", "quadrupole_coupling_size_MHz": 6.6, "highest_NQR_line_MHz": 1.97}}}, "ground_state": {"method": "r²SCAN", "program": "dft", "energy_above_hull_meV_per_atom": 22, "magnetic_order": "antiferromagnetic", "kind_of_order_is_decided_in_this_method": false}, "notes_on_the_results": {"notes": ["At Cu, a coarser mesh of k-points changes the gradient by 16%.", "By Löwdin's projections, Cu's d orbitals hold 9.78 electrons, and dxy + dx²−y² − (dxz + dyz)/2 − dz² is +0.01, with z along the axis of Vzz. These counts move charge from anions to cations, so they compare only between sites with like neighbours, and to about 0.03 electron. A positive imbalance makes Vzz more positive, but uneven p orbitals, which aren't counted, often outweigh it.", "At Gd, Mg and Al, a coarser mesh of k-points may change the gradient by up to a quarter, or by 0.04 × 10²¹ V/m² where it is small.", "The gradients are those of the magnetic state, whose order, uneven filling of the orbitals or slight distortion can give a site a gradient or an asymmetry that the structure's symmetry forbids. Where it makes a site's atoms differ, the largest is given. Vzz runs from −0.11 to +0.09 at Mg and from −1.86 to −1.49 at Al. An NQR line leaves out the hyperfine field of that order, which would split it.", "Where the asymmetry is near 1, Vzz's sign and axis say little.", "The remaining notes are on the crystal's structure and ground state.", "The magnetic order is undecided, since the lowest states are too close to rank with confidence.", "In its magnetic order, a distortion shifts atoms by up to 0.01 Å, which is averaged out in the structure that is given."]}, "run_times": {"this_property": ["r²SCAN single point with electric field gradients, 2 runs (18 atoms, spin-polarised): 2.4 min (240 k-points) and 5.0 min (540 k-points) on 16 vCPUs (Intel Xeon).", "r²SCAN single point (18 atoms, 288 k-points, spin-polarised): 6.4 min on 16 vCPUs (Intel Xeon).", "Together these used 3.7 vCPU-hours."]}}